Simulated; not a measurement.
{"formula": "Ba2FeScAsO3", "space_group": "P4/nmm", "property": "Bader charges", "method": {"name": "r²SCAN, with Bader's analysis of the density", "program": "our DFT code", "known_error": "In our tests on over 100 crystals, our DFT code's and VASP's mean charges of an element differed by 0.01 e in the median, and by about 0.3 e at most, in perchlorates, where our DFT code's match a calculation with all the electrons."}, "notes": ["Sites are numbered by element in the order of the structure's list, and are given only where an element's atoms differ by 0.05 e or more.", "A Bader charge is not an oxidation state: in a salt it's usually smaller, and in an alloy it also counts how the atoms share the space.", "Our own script averages the atoms' charges, and gives any maximum of the density on a bond between two like atoms of a non-metal or metalloid to those atoms.", "The remaining notes are on the crystal's structure and ground state.", "In square sheets of Fe in tetrahedra, r²SCAN gives moments that are too large, and often a gap. Real crystals with such sheets are mostly metals, with smaller moments or, as in FeSe and LiFeAs, no magnetic order.", "r²SCAN can choose the wrong magnetic order, or give one to a crystal that really has none."], "caution": "The crystal's structure or ground state is in some doubt; see the notes after the results.", "values": {"mean_charges_e": {"Ba": 1.48, "Fe": 0.55, "Sc": 2.0, "As": -1.23, "O": -1.43}, "charges_of_unlike_sites_e": {"Ba1": 1.44, "Ba2": 1.53}, "mean_basin_volumes_Å3": {"Ba": 24.1, "Fe": 13.9, "Sc": 9.1, "As": 28.4, "O": 15.1}}, "structure": {"origin_choice": 2, "cell": {"a": 4.147, "c": 16.851}, "sites": [["Ba", "2c", 0.25, 0.25, 0.1878], ["Ba", "2c", 0.25, 0.25, 0.4144], ["Fe", "2a", 0.75, 0.25, 0], ["Sc", "2c", 0.25, 0.25, 0.6889], ["As", "2c", 0.25, 0.25, 0.9198], ["O", "2c", 0.25, 0.25, 0.5718], ["O", "4f", 0.75, 0.25, 0.2914]], "relaxed_in": "r²SCAN", "starting_structure": "a calculated one from the Materials Project"}, "ground_state": {"method": "r²SCAN", "program": "our DFT code", "energy_above_hull_meV_per_atom": 0, "magnetic_order": "antiferromagnetic"}, "notes_on_the_results": {"notes": ["The remaining notes are on the crystal's structure and ground state.", "In its magnetic order, a distortion strains the crystal by up to 0.5%, which is averaged out in the structure that is given."]}, "run_times": {"this_property": ["Our DFT code, r²SCAN single point with Bader charges (32 atoms, 80 k-points, spin-polarised): 80 s on 16 vCPUs (AMD EPYC)."]}}